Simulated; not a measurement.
{"formula": "NaTi5Se8", "space_group": "C2/m", "property": "electric field gradients and quadrupole couplings", "method": {"name": "r²SCAN", "program": "dft", "known_error": "In our tests on 74 crystals, none a known magnet or with a U, 83 quadrupole couplings lay typically 10% from the measured ones, but small ones can be far off, and in four salts with nearly degenerate d orbitals Fe's Mössbauer splittings were mostly 1.6 to 3 times too large."}, "notes": ["The gradients are for atoms at rest. Vzz is the tensor's principal value of largest size. A coupling is the size of eQVzz/h, for the isotope's tabulated quadrupole moment Q (Stone, IAEA, INDC(NDS)-0833, 2021). A site's number counts its element's sites in the structure's order.", "The gradients are those of the magnetic state, whose order, uneven filling of the orbitals or slight distortion can give a site a gradient or an asymmetry that the structure's symmetry forbids. Where it makes a site's atoms differ, the largest is given. An NQR line leaves out the hyperfine field of that order, which would split it.", "The remaining notes are on the crystal's structure and ground state.", "Without a U, r²SCAN can turn an insulating sulfide or selenide with moments into a metal, as r²SCAN did GaV₄S₈ in our tests, though most such metals had no gap in HSE06 either.", "r²SCAN can give a metal moments that are too large, or that the real one lacks, and can choose the wrong order."], "caution": "Some of these results are doubtful; see the notes after them.", "values": {"sites": {"Na": {"Vzz_1e21_V_per_m2": -0.37, "asymmetry": 0.62, "Vzz_axis": "at 34° to its shortest bond (to Se)", "isotope": "23Na", "quadrupole_coupling_size_MHz": 0.937, "highest_NQR_line_MHz": 0.498}, "Ti1": {"Vzz_1e21_V_per_m2": -2.72, "asymmetry": 0.31, "isotope": "49Ti", "quadrupole_coupling_size_MHz": 16.2, "highest_NQR_line_MHz": 3.45}, "Ti2": {"Vzz_1e21_V_per_m2": -2.08, "asymmetry": 0.28, "isotope": "49Ti", "quadrupole_coupling_size_MHz": 12.4, "highest_NQR_line_MHz": 2.64}, "Ti3": {"Vzz_1e21_V_per_m2": -3.14, "asymmetry": 0.05, "isotope": "49Ti", "quadrupole_coupling_size_MHz": 18.8, "highest_NQR_line_MHz": 4.02}, "Se1": {"Vzz_1e21_V_per_m2": 4.8, "asymmetry": 0.95}, "Se2": {"Vzz_1e21_V_per_m2": -4.47, "asymmetry": 0.64}, "Se3": {"Vzz_1e21_V_per_m2": -2.61, "asymmetry": 0.32}, "Se4": {"Vzz_1e21_V_per_m2": 5.0, "asymmetry": 0.03}}}, "structure": {"cell": {"a": 18.872, "b": 3.623, "c": 9.08, "beta": 104.78}, "sites": [["Na", "2a", 0, 0, 0], ["Ti", "2d", 0, 0.5, 0.5], ["Ti", "4i", 0.1488, 0, 0.4812], ["Ti", "4i", 0.2097, 0, 0.8523], ["Se", "4i", 0.0748, 0, 0.6714], ["Se", "4i", 0.2616, 0, 0.3446], ["Se", "4i", 0.3403, 0, 0.0037], ["Se", "4i", 0.4185, 0, 0.6944]], "relaxed_in": "r²SCAN", "starting_structure": "a calculated one from the Materials Project"}, "ground_state": {"method": "r²SCAN", "program": "dft", "energy_above_hull_meV_per_atom": 16, "magnetic_order": "ferromagnetic", "kind_of_order_is_decided_in_this_method": false}, "notes_on_the_results": {"notes": ["At Ti1, Ti2, Ti3, Se1, Se2, Se3 and Se4, a coarser mesh of k-points may change the gradient by up to a quarter, or by 0.04 × 10²¹ V/m² where it is small.", "Where the asymmetry is near 1, Vzz's sign and axis say little.", "The remaining notes are on the crystal's structure and ground state.", "The magnetic order is undecided, since the lowest states are too close to rank with confidence."]}, "run_times": {"this_property": ["r²SCAN single point with electric field gradients, 2 runs (14 atoms, spin-polarised): 88 s (360 k-points) and 2.4 min (648 k-points) on 16 vCPUs (AMD EPYC)."]}}